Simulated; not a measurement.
{"formula": "RbLiSi2O5", "space_group": "P2_1", "property": "relaxed structure and formation energy", "method": {"name": "r²SCAN", "program": "dft", "known_error": "On oxides and halides in our tests, it missed measured formation enthalpies by 0.07 eV per atom and volumes by 1% on average. Its competing phases and elements may have used any of our builds. Put on one zero, their energies agreed within 0.13 meV per atom in nine of ten, but about one magnetic run in fifty ended in another state."}, "notes": ["A learned potential took the relaxation's first steps, and DFT finished it. No distortion of lower symmetry was looked for, except any that an order of spins or orbitals brings, so the crystal may be unstable against one.", "The hull is built from a list of measured and predicted phases of these elements, in the same method. Most of those were relaxed by a learned potential and then loosely by DFT, which in a few left the potential's cell as it was.", "A label such as Si1 counts that element's sites, in the structure's order.", "The formation energy is relative to bcc Rb, bcc Li, diamond Si and O₂ molecules.", "Our list of phases has no other structure of this formula, so none was compared.", "The gap in r²SCAN is typically 20 to 30% too narrow, by our tests."], "values": {"formation_energy_eV_per_atom": -2.805, "energy_above_hull_meV_per_atom": 0, "cohesive_energy_eV_per_atom": 5.68, "band_gap_eV": 5.53, "gap_is_direct": false, "least_direct_gap_eV": 5.6, "density_g_per_cm3": 3.11, "volume_Å3_per_atom": 13.54, "magnetic_order": "none", "dimensions_of_bonding": 3, "is_polar": true, "nearest_neighbours_Å": {"Si–O": 1.57, "Li–O": 1.91, "Rb–O": 2.81}, "neighbours": {"Rb": "10 O at 2.81 to 3.47 Å and 3 Li (1 at 3.26, 1 at 3.29 and 1 at 3.37 Å) [1 more O at 3.91 Å]", "Li": "4 O (2 at 1.91, 1 at 1.92 and 1 at 2.14 Å) [LiO₄ tetrahedron, uneven bonds, angles 100 to 118°]", "Si1 and Si2": "4 O at 1.57 to 1.66 Å [SiO₄ tetrahedron, angles 105 to 114°]", "O1": "1 Si at 1.57 Å, 2 Li at 1.91 and 1.92 Å and 2 Rb at 3.08 and 3.10 Å", "O2": "1 Si at 1.58 Å, 1 Li at 1.91 Å and 3 Rb (1 at 2.81, 1 at 2.85 and 1 at 3.23 Å)", "O3 and O5": "2 Si at 1.64 to 1.65 Å (134 to 138° apart) and 2 Rb at 3.12 to 3.30 Å", "O4": "2 Si at 1.66 Å (134° apart), 1 Li at 2.14 Å and 1 Rb at 3.47 Å"}, "shortest_distances_of_other_pairs_Å": {"Li–Si": 3.03, "Si–Si": 3.03, "Li–Li": 3.2, "Rb–Si": 3.59, "Rb–Rb": 3.88}, "lowest_mixture_of_other_formulas": [{"formula": "Rb2Si4O9", "space_group": "P-1", "share_of_atoms": 0.417, "formation_energy_eV_per_atom": -2.859, "structure_is_by_analogy": true}, {"formula": "Li2SiO3", "space_group": "Cmc2_1", "share_of_atoms": 0.333, "formation_energy_eV_per_atom": -2.734, "structure_is_from": "the Materials Project"}, {"formula": "Rb2Si2O5", "space_group": "P2_1/c", "share_of_atoms": 0.25, "formation_energy_eV_per_atom": -2.729, "structure_is_by_analogy": true}], "energy_above_that_mixture_meV_per_atom": -20}, "structure": {"cell": {"a": 6.086, "b": 4.861, "c": 8.263, "beta": 94.45}, "sites": [["Rb", "2a", 0.0382, 0, 0.1834], ["Li", "2a", 0.1293, 0.9947, 0.5908], ["Si", "2a", 0.3702, 0.4743, 0.4356], ["Si", "2a", 0.4445, 0.0515, 0.8915], ["O", "2a", 0.1492, 0.3481, 0.4895], ["O", "2a", 0.2009, 0.9946, 0.8205], ["O", "2a", 0.3675, 0.4887, 0.2373], ["O", "2a", 0.4086, 0.7948, 0.5002], ["O", "2a", 0.48, 0.3759, 0.944]], "relaxed_in": "r²SCAN", "before_relaxation": {"source": "a guess, made by putting other elements into another crystal's structure, and relaxing or resizing it with learned potentials", "space_group": "P2_1", "cell": {"a": 6.073, "b": 4.859, "c": 8.279, "beta": 94.24}, "sites": [["Rb", "2a", 0.0355, 0, 0.1825], ["Li", "2a", 0.1315, 0.9921, 0.5901], ["Si", "2a", 0.3693, 0.4738, 0.4355], ["Si", "2a", 0.4457, 0.0546, 0.8911], ["O", "2a", 0.1483, 0.3453, 0.4887], ["O", "2a", 0.2029, 0.9959, 0.8195], ["O", "2a", 0.3646, 0.4954, 0.2376], ["O", "2a", 0.4088, 0.7922, 0.5036], ["O", "2a", 0.4779, 0.3788, 0.945]]}}, "notes_on_the_results": {"notes": ["Through its 4 O, Li shares corners with 2 Li (Li–O–Li 114°) and 5 Si. Through its 4 O, Si1 shares corners with 4 Li and 3 Si (Si–O–Si 134°). Through its 4 O, Si2 shares corners with 1 Li and 3 Si (Si–O–Si 134 to 138°). That count leaves out Rb.", "The relaxed crystal is itself among the listed phases, one built by analogy with a form of KLiSi₂O₅.", "No moments survive from a start with parallel spins.", "The band gap is indirect, from the zone-boundary point k = (0.5, 0, −0.5) to Γ. The least direct gap lies at Γ. Here k is in the reciprocal axes of the conventional cell."]}, "run_times": {"relaxation_and_ground_state": ["The learned potential PET-MAD, first guess at the structure, which DFT may not use (18 atoms): 18 s on 4 vCPUs (AMD EPYC).", "r²SCAN single point (18 atoms, 36 k-points, spin-polarised): 37 s on 4 vCPUs (Intel Xeon).", "r²SCAN single point (18 atoms, 168 k-points): 12 s on 16 vCPUs (AMD EPYC).", "r²SCAN relaxation (18 atoms, 36 k-points, 6 steps): 8 s on 16 vCPUs (AMD EPYC).", "r²SCAN single point with band energies (18 atoms, 36 k-points, bands at 103 k-points): 13 s on 16 vCPUs (AMD EPYC).", "r²SCAN single point with band energies (18 atoms, 36 k-points, bands at 37 k-points): 25 s on 4 vCPUs (AMD EPYC).", "Together these used 14 vCPU-minutes."]}}